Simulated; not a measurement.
{"formula": "Na3CeNp2Te6", "space_group": "C2/m", "property": "refractive index and optical absorption", "method": {"name": "r²SCAN+rVV10 by independent particles, moved to HSE06's gap, without excitons, local fields, phonons or spin–orbit coupling", "program": "dft", "known_error": "We have no test on magnets, and in our tests on 54 other crystals with direct gaps over 1.2 eV, it missed the refractive index measured below the gap by 3% on average."}, "notes": ["Spin–orbit coupling, which is left out, splits a partly filled f shell, and may change the gap and this spectrum markedly.", "The onsets share the error of HSE06's gap. We have no test on such magnets, and in our tests on four magnetic dioxides of actinides HSE06 missed the measured gap by 0.3 eV on average.", "Coordinates of k are in the reciprocal axes of the conventional cell.", "The remaining notes are on the crystal's structure and ground state.", "r²SCAN leaves the 4f electron of trivalent Ce at the Fermi level, which can make an insulator a metal. A partly filled 4f shell has several states in r²SCAN, and a calculation can end in one that is up to 0.1 eV per atom above the lowest.", "A partly filled 5f shell has several states in r²SCAN, and a calculation can end in one that is up to 0.1 eV per atom above the lowest, with another gap and another ranking of the magnetic orders.", "The ground state's moments on neptunium are the spins alone, without the orbital moments that spin–orbit coupling brings. The real moments on neptunium, and their order, may be quite different, or they may vanish.", "Spin–orbit coupling, which is left out, splits the 5f bands of neptunium, and may change the band gap markedly.", "Beside the open 4f shell of trivalent Ce, Eu or Yb, the gap in r²SCAN+rVV10 usually opens at the 4f levels, and was 4 to 8 times too narrow in our tests on five oxides.", "r²SCAN+rVV10 can choose the wrong magnetic order, or give one to a crystal that really has none."], "caution": "The crystal's structure or ground state is in some doubt; see the notes after the results.", "structure": {"cell": {"a": 7.863, "b": 13.593, "c": 7.848, "beta": 109.35}, "sites": [["Na", "2a", 0, 0, 0], ["Na", "4g", 0, 0.3342, 0], ["Ce", "2d", 0, 0.5, 0.5], ["Np", "4h", 0, 0.167, 0.5], ["Te", "4i", 0.2454, 0, 0.7421], ["Te", "8j", 0.2491, 0.3317, 0.7424]], "relaxed_in": "r²SCAN+rVV10", "starting_structure": "a calculated one from the Alexandria database"}, "values": {"refractive_index_at_long_wavelengths": 2.59, "electronic_permittivity": 6.7, "refractive_index_at_589_nm": 3.17, "refractive_index_at_589_nm_by_polarisation": {"perpendicular to the ab plane": 2.73, "along b": 3.04, "along a": 3.68}, "birefringence_at_long_wavelengths": 0.311, "birefringence_at_589_nm": 0.95, "abbe_number": null, "onset_of_direct_absorption_at_1_per_μm_eV": 1.82, "onset_above_band_gap_eV": 0.53, "onset_of_direct_absorption_at_10_per_μm_eV": 2.19, "direct_absorption_at_589_nm_per_μm": 3.6, "efficiency_of_an_ideal_solar_cell_0.5_μm_thick_by_direct_absorption_percent": 16.6}, "ground_state": {"method": "r²SCAN+rVV10", "program": "dft", "energy_above_hull_meV_per_atom": 2, "magnetic_order": "ferromagnetic", "kind_of_order_is_decided_in_this_method": false}, "notes_on_the_results": {"notes": ["Every transition is moved up by 0.97 eV, which makes the least direct gap 1.80 eV, as in HSE06. The band gap in HSE06 is 1.28 eV, and without phonons nothing is absorbed between the two.", "The transition across r²SCAN+rVV10's least direct gap, at the zone-boundary point k = (0.5, 0.5, −0.5), is weak: its Kane energy 2|p|²/m is 0.25 eV, as a mean over polarisations. The first transition at that point whose mean Kane energy is 1 eV or more lies 1.75 eV higher.", "Some polarisation reaches 1 per μm at 1.80 eV, and at 2.11 eV all of them do, a spread of 0.31 eV. The first polarisation lies nearly perpendicular to the bc plane and the last nearly perpendicular to the ab plane, 83° apart.", "Up to 9 eV, the mean ε₂, smoothed by 0.1 eV, has peaks of 3.5 at 2.5 eV, 7.9 at 4.0 eV and 9.7 at 6.4 eV.", "Light of 589 nm lies above the direct gap, so the index there is the real part of a complex one, which we haven't tested and which can change fast with the wavelength. The mean index doesn't rise from 656 nm to 486, where it is 2.95 and 2.69, so it has no Abbe number.", "Sunlight (AM1.5G) offers 36.3 mA/cm² above the band gap of 1.28 eV, of which a film 500 nm thick on a mirror, with no reflection at its front, absorbs 18.7 by direct transitions. With only the radiative loss of a perfect absorber with that gap, a film's efficiency would be 16.6%. With so indirect a gap a real film also absorbs with a phonon's help, as silicon does, and could be far more efficient. That is as uncertain as the absorption near the edge.", "The shift exceeds the gap that it corrects, so the strength of the absorption near the edge is uncertain. Where that absorption is strong, the index is uncertain too, even at long wavelengths. In a magnet one shift for all transitions is crude, and those within an ion's own shell, which colour many such crystals, are missing. With Np, spin–orbit coupling could lower the edge by anything from almost nothing to about 1.2 eV, and no value from this spectrum is corrected for that. If p, d or f levels of Np and Te form a band edge, spin–orbit coupling mixes them, which can brighten a weak or forbidden transition, though not one that parity forbids, and can shrink the spread between polarisations. r²SCAN+rVV10 misplaces the f levels of Ce and Np, so the transitions from or to them are unreliable.", "The remaining notes are on the crystal's structure and ground state.", "The magnetic order is undecided, since the runs disagree on how the lowest states rank.", "The magnetic order is in doubt, since the runs that ranked the orders may have filled the orbitals differently."]}, "run_times": {"this_property": ["HSE06 single point with band energies, 2 runs (12 atoms, 3×3×3 k-mesh, bands at 6 k-points, spin-polarised): 13 to 21 min each on 16 vCPUs (Intel Xeon).", "PBEsol+U single point, 2 runs (12 atoms, 8 k-points, spin-polarised): 36 s to 8.1 min each on 4 vCPUs (Intel Xeon).", "PBEsol+U search for the lowest filling of the orbitals (12 atoms, 8 k-points, spin-polarised, light settings): 3.6 min on 4 vCPUs (Intel Xeon).", "r²SCAN+rVV10 single point with independent-particle optics, 2 runs (12 atoms, 5×5×5 k-mesh, spin-polarised): 11 min (1 k-point for the optics, 56 empty bands) and 26 min (105 empty bands, k·p interpolation between the k-points) on 16 vCPUs (Intel Xeon).", "Together these used 20 vCPU-hours."]}}